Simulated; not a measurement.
{"formula": "Sc3Fe2Ge3", "space_group": "Cmcm", "property": "magnetic moments under pressure", "method": {"name": "r²SCAN, from cells of slightly less and more volume with the shape and atoms relaxed, at 0 K", "program": "dft", "known_error": "In our tests of r²SCAN on three strongly magnetic metals, the net moment's fall with pressure was within 12% of the measured one in two of them, but three times too small in YFe₂, and in 29 crystals whose d ln m/d ln V was 1 or more, another meta-GGA found no magnetic order in half, and typically differed by a factor of two in the rest."}, "notes": ["The remaining notes are on the crystal's structure and ground state.", "r²SCAN puts the magnetic metals Cr, Fe and Co too low in energy beside many of their compounds, so one that has been made can seem unstable, most of all where that element is among its competing phases.", "r²SCAN can give a metal moments that are too large, or that the real one lacks, and can choose the wrong order."], "values": {"log_moment_slope_with_log_volume": 1.56, "hydrostatic_bulk_modulus_GPa": 100}, "structure": {"cell": {"a": 4.01, "b": 10.223, "c": 13.331}, "sites": [["Sc", "4c", 0, 0.1424, 0.25], ["Sc", "8f", 0, 0.4195, 0.1136], ["Fe", "8f", 0, 0.2797, 0.5856], ["Ge", "4c", 0, 0.8408, 0.25], ["Ge", "8f", 0, 0.112, 0.0432]], "relaxed_in": "r²SCAN", "starting_structure": "a calculated one from the Open Quantum Materials Database"}, "ground_state": {"method": "r²SCAN", "program": "dft", "energy_above_hull_meV_per_atom": 53, "magnetic_order": "antiferromagnetic"}, "notes_on_the_results": {"notes": ["With 2% less and more volume (steps of 0.02 in ln V), and the shape and atoms relaxed, in the same magnetic order, the pressure changes by +2.09 and −1.92 GPa, which is a bulk modulus of 100 GPa. Each 1% of volume changes a by 0.16%, b by 0.50% and c by 0.34%.", "The integral of the spin density's size, which is 0.77 μB per atom, changes by −3.18% when squeezed and by +3.05% when stretched, so d ln m/d ln V is 1.56."]}, "run_times": {"this_property": ["r²SCAN relaxation in a fixed cell, 8 runs (16 atoms, 320 k-points, spin-polarised): from 50 s (3 steps) to 2.5 min (4 steps) on 16 vCPUs, summing to 15 min."]}}